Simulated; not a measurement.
{"series": "Exchange of hydroxide, oxide or water for HF, to give Mo(V) with 1 × fluoride, at a net charge of q", "what_changes": "the net charge q, by protons", "about": "These values are gathered from the members' own records, and the series may have further members that aren't given here. A pair of members is compared in the methods that have both. The methods disagree on it if two put it in opposite orders, each by more than any stated margin, and it's otherwise too close to tell if one is within that margin. Signs are counted likewise. A percentage is null where the mean size is within the margin. Agreement between methods doesn't show that they're right.", "quantities": [{"quantity": "log₁₀ K of exchange, with 12 outer waters", "methods_and_checks": ["Single points in def2-TZVPD and SMD water, with any CCSD(T) in a local approximation (DLPNO) and near its basis limit, on B3LYP-D4's structures and vibrations of the lowest forms that a learned potential proposed, at 25 °C. Any CCSD(T) has ωB97M-V's outer waters. All methods share their arrangements, which scatter by about 6 kJ/mol a solute, so small differences between members may be chance. We found too few measured constants of this sort to check it. As a rough guide, this is the check of our binding constants. Against 553 binding constants that were measured, or follow from measured constants, ωB97M-V's values with 12 outer waters were 2.5 powers of ten off on average (50% of their mean size), with a mean error of +1.8."], "members": [{"member": "q = 0", "note": "[MoO(OH)₃(H₂O)] + HF ⇌ [MoOF(OH)₂(H₂O)₂].", "ωB97M-V": 5.7, "PBE0-D3(BJ)": 3.2, "r²SCAN-D4": 3.9}, {"member": "q = −1", "note": "[MoO(OH)₄]⁻ + HF ⇌ [MoOF(OH)₃(H₂O)]⁻.", "ωB97M-V": 4.5, "PBE0-D3(BJ)": 1.4, "r²SCAN-D4": 2.0}], "agreement": {"margin": 0.5, "all methods": {"on_each_member's_sign": {"agree": 2, "disagree": 0}, "on_each_pair's_order": {"agree": 1, "disagree": 0}}, "PBE0-D3(BJ) against ωB97M-V": {"on_each_member's_sign": {"agree": 2, "disagree": 0}, "on_each_pair's_order": {"agree": 1, "disagree": 0}, "mean_difference": -2.8, "mean_absolute_difference_as_percent_of_the_mean_size": 54.9, "mean_absolute_difference_in_changes_between_members_as_percent_of_their_mean_size": 50.0}, "r²SCAN-D4 against ωB97M-V": {"on_each_member's_sign": {"agree": 2, "disagree": 0}, "on_each_pair's_order": {"agree": 1, "disagree": 0}, "mean_difference": -2.15, "mean_absolute_difference_as_percent_of_the_mean_size": 42.2, "mean_absolute_difference_in_changes_between_members_as_percent_of_their_mean_size": 58.3}}}, {"quantity": "log₁₀ K of exchange, with no outer waters", "methods_and_checks": ["Single points in def2-TZVPD and SMD water, with any CCSD(T) in a local approximation (DLPNO) and near its basis limit, on B3LYP-D4's structures and vibrations of the lowest forms that a learned potential proposed, at 25 °C. Each species' form was chosen by ωB97M-V, allowing for outer waters, and so needn't be its lowest without them, or in another method. We found too few measured constants of this sort to check it. As a rough guide, this is the check of our binding constants. Against 553 binding constants that were measured, or follow from measured constants, ωB97M-V's values with no outer waters were 9.3 powers of ten off on average (185% of their mean size), with a mean error of +9.3."], "members": [{"member": "q = 0", "note": "[MoO(OH)₃(H₂O)] + HF ⇌ [MoOF(OH)₂(H₂O)₂].", "ωB97M-V": 6.2, "PBE0-D3(BJ)": 4.8, "r²SCAN-D4": 6.5, "LC-ωPBE-D3(BJ)": 6.0}, {"member": "q = −1", "note": "[MoO(OH)₄]⁻ + HF ⇌ [MoOF(OH)₃(H₂O)]⁻.", "ωB97M-V": 5.7, "PBE0-D3(BJ)": 4.4, "r²SCAN-D4": 5.8, "LC-ωPBE-D3(BJ)": 5.4}], "agreement": {"margin": 0.5, "all methods": {"on_each_member's_sign": {"agree": 2, "disagree": 0}, "on_each_pair's_order": {"agree": 0, "disagree": 0, "too_close_to_tell": 1}}, "PBE0-D3(BJ) against ωB97M-V": {"on_each_member's_sign": {"agree": 2, "disagree": 0}, "on_each_pair's_order": {"agree": 0, "disagree": 0, "too_close_to_tell": 1}, "mean_difference": -1.35, "mean_absolute_difference_as_percent_of_the_mean_size": 22.7, "mean_absolute_difference_in_changes_between_members_as_percent_of_their_mean_size": null}, "r²SCAN-D4 against ωB97M-V": {"on_each_member's_sign": {"agree": 2, "disagree": 0}, "on_each_pair's_order": {"agree": 0, "disagree": 0, "too_close_to_tell": 1}, "mean_difference": 0.2, "mean_absolute_difference_as_percent_of_the_mean_size": 3.4, "mean_absolute_difference_in_changes_between_members_as_percent_of_their_mean_size": null}, "LC-ωPBE-D3(BJ) against ωB97M-V": {"on_each_member's_sign": {"agree": 2, "disagree": 0}, "on_each_pair's_order": {"agree": 0, "disagree": 0, "too_close_to_tell": 1}, "mean_difference": -0.25, "mean_absolute_difference_as_percent_of_the_mean_size": 4.2, "mean_absolute_difference_in_changes_between_members_as_percent_of_their_mean_size": null}}}, {"quantity": "the product's shortest bond from the centre to that ligand, in Å", "methods_and_checks": ["B3LYP-D4 in C-PCM water, with no outer waters. Each species' form was chosen by ωB97M-V, allowing for outer waters, and so needn't be its lowest without them, or in another method."], "members": [{"member": "q = 0", "note": "In [MoOF(OH)₂(H₂O)₂].", "B3LYP-D4": 1.97}, {"member": "q = −1", "note": "In [MoOF(OH)₃(H₂O)]⁻.", "B3LYP-D4": 1.983}]}]}